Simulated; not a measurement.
{"formula": "Ba2PdAu3", "space_group": "Pmm2", "property": "orbital make-up of the electronic states", "method": {"name": "r²SCAN, with Löwdin's projections of the states", "program": "our DFT code", "known_error": "In our tests on 61 crystals, our DFT code and VASP agreed within 0.05 eV on a centre and 1 point on a share nine times in ten, but another choice of orbitals often changes a share by 10 to 60% of itself, and typically moves a centre by 0.1 eV, or by 0.3 for an early metal's d and 0.7 for a metal's p."}, "notes": ["Our DFT code projects the states on free atoms' orbitals, made orthogonal by Löwdin's method, and our own script averages over energy, so counts and shares are approximate.", "A shell's centre is the mean energy of the middle 80% of its filled states, over all its element's atoms, and its marks are the means around their 10% and 90% points. Its count includes its share of the bonds, so a formally empty shell has one too.", "Energies are from the Fermi level, and states are counted down to −12 eV, or −17 for Ba 5p. A shell may have gaps between its marks, so its centre is a mean and needn't be a level. Weight in a distant band can pull a mark far out, and the centre too.", "Densities of states are of both spins, and are converged to about 5%, except beside narrow peaks and in dips. Those at the Fermi level are averaged over about 0.1 eV, so beside a steep edge they take in its tail.", "The empty d shell of Ba is projected on for the shares, and not for the counts.", "The d shell of Ba is wide enough to take in part of the neighbours' states, so its weight at the Fermi level can be too high.", "These states are calculated without spin–orbit coupling, which would split Au 5d and Ba 5p."], "caution": "Some of these results are doubtful; see the notes after them.", "structure": {"cell": {"a": 4.277, "b": 4.748, "c": 8.238}, "sites": [["Ba", "1a", 0, 0, 0], ["Ba", "1b", 0, 0.5, 0.4864], ["Pd", "1c", 0.5, 0, 0.3224], ["Au", "1c", 0.5, 0, 0.6503], ["Au", "1d", 0.5, 0.5, 0.1657], ["Au", "1d", 0.5, 0.5, 0.8271]], "relaxed_in": "r²SCAN", "starting_structure": "a calculated one from the Alexandria database"}, "values": {"filled_shells": {"Ba 5p": {"electrons_per_atom": 6.0, "centre_eV": -13.73, "lower_mark_eV": -13.9, "upper_mark_eV": -13.5}, "Pd 4d": {"electrons_per_atom": 9.6, "centre_eV": -2.15, "lower_mark_eV": -4.1, "upper_mark_eV": -1.3}, "Au 5d": {"electrons_per_atom": 9.8, "centre_eV": -4.31, "lower_mark_eV": -5.3, "upper_mark_eV": -3.0}}, "states_at_the_fermi_level_per_eV_per_atom": 0.33, "mean_states_per_eV_per_atom_in_ranges_from_the_fermi_level": {"−1.5 to 0 eV": 0.38, "−0.3 to 0 eV": 0.31, "0 to 0.3 eV": 0.27, "0 to 1.5 eV": 0.48}, "shares_at_the_fermi_level_percent": {"Ba 5d": 38, "Pd 4d": 10, "Au 5d": 9, "the rest": 43}, "states_at_the_fermi_level_per_eV_per_atom_of_its_element": {"Ba 5d": 0.38, "Pd 4d": 0.21, "Au 5d": 0.058}}, "ground_state": {"method": "r²SCAN", "program": "our DFT code", "energy_above_hull_meV_per_atom": 18, "magnetic_order": "none"}, "notes_on_the_results": {"notes": ["Within 1.5 eV of the Fermi level the density of states, per eV and atom and averaged over about 0.1 eV, is highest (0.67) at +0.90 eV. Within 1.5 eV of the Fermi level it is lowest (0.22) at +0.25 eV.", "The rest of the states lies in shells that aren't named, such as most elements' outer s, or in no orbital, as between the atoms. At the Fermi level it is so large that the named shells are a poor description. Most metals' empty p shells aren't projected on, so their neighbours' counts and shares take in part of that weight."]}, "run_times": {"this_property": ["Our DFT code, r²SCAN single point with density of states, 2 runs (6 atoms, 320 k-points, 1,680-point k-mesh for the density of states): 35 to 40 s each on 16 vCPUs (AMD EPYC).", "Of these, the runs added for the analysis of the shells (methods run: r²SCAN) used 9.3 vCPU-minutes.", "Of these, the runs added for the analysis of the Fermi level (methods run: r²SCAN) used 11 vCPU-minutes.", "A calculation may also rest on runs that weren't added for it."]}}